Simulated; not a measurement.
{"formula": "CuAlS2", "space_group": "I-42d", "property": "relaxed structure and ground state", "method": {"name": "revPBE", "program": "dft", "in_general": "The crystal is relaxed with density functional theory in a plane-wave PAW code, using revPBE, a GGA functional, with spin. DFT starts from a learned potential's guess (PET-MAD or PET-OMat) where that lies near the starting structure, and from the starting structure too where the guess goes far. A few collinear magnetic orders are tried wherever a moment survives, and the relaxation keeps the starting symmetry unless such an order lowers it. All this is at 0 K, for perfectly ordered crystals, without zero-point energy, spin–orbit coupling, a Hubbard U or long-range dispersion forces."}, "structure": {"cell": {"a": 5.379, "c": 10.624}, "sites": [["Cu", "4a", 0, 0, 0], ["Al", "4b", 0, 0, 0.5], ["S", "8d", 0.2583, 0.25, 0.125]], "relaxed_in": "revPBE", "starting_structure": "a measured one from the Crystallography Open Database", "before_relaxation": {"space_group": "I-42d", "cell": {"a": 5.334, "c": 10.444}, "sites": [["Cu", "4a", 0, 0, 0], ["Al", "4b", 0, 0, 0.5], ["S", "8d", 0.268, 0.25, 0.125]]}}, "values": {"volume_Å3_per_atom": 19.21, "density_g_per_cm3": 3.34, "formation_energy_eV_per_atom": -0.765, "band_gap_eV": 1.6, "least_direct_gap_eV": 1.6, "magnetic_order": "none"}, "measured": ["Measured at an unlisted temperature: a = 5.334 Å and c = 10.444 Å (Brandt et al., Solid State Communications, 1973; COD 9009930). The relaxed volume is 3.5% larger. In the measured cell, the relaxed fractional coordinates put every atom within 0.06 Å of its measured place."], "notes_on_the_results": {"notes": ["Relaxed CuAlS₂: space group I-42d, 8 atoms in the primitive cell, 19.21 Å³ per atom, 3.34 g/cm³", "Neighbours: Cu has 4 S at 2.35 Å [CuS₄ tetrahedron]. Al has 4 S at 2.29 Å [AlS₄ tetrahedron]. S has 2 Al at 2.29 Å and 2 Cu at 2.35 Å. The shortest Cu–Cu distance is 3.78 Å, Cu–Al 3.78 Å and Al–Al 3.78 Å.", "Formation energy: −0.765 eV per atom, from fcc Cu (space group Fm-3m), fcc Al (space group Fm-3m) and orthorhombic S₈ (space group Fddd).", "Magnetism: no moments survive from a start with parallel spins.", "Band gap (revPBE): 1.60 eV, direct, at Γ."]}, "run_times": {"this_calculation": ["revPBE single point, 2 runs (8 atoms): 3 s (75 k-points, spin-polarised) and 6 s (245 k-points) on 4 vCPUs.", "revPBE relaxation (8 atoms, 75 k-points, 5 steps): 8 s on 4 vCPUs (AMD EPYC).", "revPBE single point with band energies, 2 runs (8 atoms, 75 k-points): 2 s (bands at 3 k-points) and 11 s (bands at 61 k-points) on 4 vCPUs.", "Together these used 2.0 vCPU-minutes."]}}